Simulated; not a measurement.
{"formula": "LaPTe", "space_group": "P2_1/m", "property": "relaxed structure and formation energy", "method": {"name": "r²SCAN+rVV10", "program": "dft"}, "notes": ["A learned potential took the relaxation's first steps, and DFT finished it. No distortion of lower symmetry was looked for, except any that an order of spins or orbitals brings, so the crystal may be unstable against one.", "The values with spin–orbit coupling rest on a further run, with no atom moved. All the others leave it out.", "The hull is built from a list of measured and predicted phases of these elements, in the same method. Most of those were relaxed by a learned potential and then loosely by DFT, which in a few left the potential's cell as it was.", "The states at the Fermi level are averaged over about 0.1 eV.", "The formation energy is relative to double hcp La, black P (measured enthalpies usually start from red P or else from white P, which lies higher) and trigonal Te."], "structure": {"cell": {"a": 4.405, "b": 4.069, "c": 9.192, "beta": 94.19}, "sites": [["La", "2e", 0.2157, 0.25, 0.2479], ["P", "2e", 0.645, 0.25, 0.014], ["Te", "2e", 0.2623, 0.25, 0.627]], "relaxed_in": "r²SCAN+rVV10", "before_relaxation": {"source": "a calculated one from the Alexandria database", "space_group": "P2_1/m", "cell": {"a": 4.425, "b": 4.099, "c": 9.159, "beta": 94.67}, "sites": [["La", "2e", 0.2138, 0.25, 0.2453], ["P", "2e", 0.6408, 0.25, 0.0146], ["Te", "2e", 0.2621, 0.25, 0.6281]]}}, "values": {"formation_energy_eV_per_atom": -1.405, "energy_above_hull_meV_per_atom": 83, "cohesive_energy_eV_per_atom": 4.83, "band_gap_eV": 0.0, "states_at_fermi_level_per_eV_per_atom": 0.26, "unenhanced_sommerfeld_coefficient_mJ_per_K2_per_mol_of_atoms": 0.62, "density_g_per_cm3": 6.01, "volume_Å3_per_atom": 27.38, "magnetic_order": "none", "formation_energy_with_spin_orbit_eV_per_atom": -1.406, "band_gap_with_spin_orbit_eV": 0.0, "states_at_fermi_level_with_spin_orbit_per_eV_per_atom": 0.26, "dimensions_of_bonding": 3, "is_polar": false, "nearest_neighbours_Å": {"P–P": 2.41, "La–P": 2.97, "La–Te": 3.2}, "neighbours": {"La": "4 P (1 at 2.97, 1 at 3.19 and 2 at 3.24 Å) and 5 Te (2 at 3.20, 2 at 3.22 and 1 at 3.48 Å)", "P": "2 P at 2.41 Å (115° apart) and 4 La (1 at 2.97, 1 at 3.19 and 2 at 3.24 Å)", "Te": "5 La (2 at 3.20, 2 at 3.22 and 1 at 3.48 Å)"}, "lowest_mixture_of_other_formulas": [{"formula": "La2Te3", "space_group": "Pnma", "share_of_atoms": 0.556, "formation_energy_eV_per_atom": -1.885, "structure_is_by_analogy": true}, {"formula": "LaP5", "space_group": "P2_1/m", "share_of_atoms": 0.222, "formation_energy_eV_per_atom": -0.697, "structure_is_from": "the Materials Project"}, {"formula": "LaP2", "space_group": "Cc", "share_of_atoms": 0.222, "formation_energy_eV_per_atom": -1.285, "structure_is_from": "the Materials Project"}], "energy_above_that_mixture_meV_per_atom": 83}, "notes_on_the_results": {"notes": ["Through its 4 P and 5 Te, La shares faces with 4 La, edges with 8 La, and corners with 4 La.", "Another structure of this formula, one built by analogy with a form of LaPS, in space group Pnma, lies 68 meV per atom below the crystal. That structure has a formation energy of −1.472 eV per atom and 28.0 Å³ per atom, and is listed with 24 atoms in its primitive cell. On its own mesh of k-points, that structure's gap is 0.7 eV in r²SCAN+rVV10 (a full calculation, which looks between those k-points, may find it up to 1 eV narrower, or closed).", "No lower state came from starting with parallel spins.", "It has no gap, as the valence and conduction bands overlap, by at least 0.44 eV.", "With spin–orbit coupling it has no gap, as the valence and conduction bands overlap by at least 0.49 eV. Without it there is none, as they overlap by at least 0.44 eV. The two overlaps come from different k-points, so a change in them needn't all be the coupling's."], "on_the_method": {"known_error": "On compounds with a large volume per atom in our tests, it missed measured formation enthalpies by 0.06 eV per atom and volumes by 1.7% on average. Its competing phases and elements may have used any of our builds. Put on one zero, their energies agreed within 0.13 meV per atom in nine of ten, but about one magnetic run in fifty ended in another state."}}, "run_times": {"relaxation_and_ground_state": ["The learned potential PET-MAD, first guess at the structure, which DFT may not use (6 atoms): 24 s on 4 vCPUs (AMD EPYC).", "r²SCAN+rVV10 single point, 4 runs (6 atoms): from 12 s (192 k-points, light settings) to 29 s (192 k-points, spin-polarised, light settings) on 4 vCPUs (Intel Xeon), summing to 82 s.", "r²SCAN+rVV10 single point (6 atoms, 528 k-points): 4 s on 16 vCPUs (AMD EPYC).", "r²SCAN+rVV10 relaxation (6 atoms, 216 k-points, 6 steps): 5 s on 16 vCPUs (AMD EPYC).", "r²SCAN+rVV10 single point with band energies, 2 runs (6 atoms, 288 k-points): 13 s (bands at 372 k-points) and 31 s (bands at 1,272 k-points) on 16 vCPUs (Intel Xeon).", "r²SCAN+rVV10 single point with band energies, 2 runs (6 atoms, 288 k-points, bands at 25 k-points): 16 to 33 s each on 4 vCPUs (Intel Xeon).", "r²SCAN+rVV10 single point with density of states (6 atoms, 147 k-points, 1,176-point k-mesh for the density of states): 19 s on 16 vCPUs (Intel Xeon).", "r²SCAN+rVV10+SOC single point with density of states (6 atoms, 147 k-points, 1,176-point k-mesh for the density of states): 26 s on 16 vCPUs (Intel Xeon).", "r²SCAN+rVV10+SOC single point with band energies (6 atoms, 147 k-points, bands at 14 k-points): 5 s on 16 vCPUs (AMD EPYC).", "Together these used 38 vCPU-minutes."]}}